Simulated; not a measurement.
{"material": "ScRh3Si7", "space_group": "R-3c (167)", "method": "Plane-wave PAW DFT in our DFT code, on a perfect, fully ordered crystal, which may really be disordered, or stable only at another pressure or temperature. The main method, r²SCAN, relaxed it at 0 K within its space group, and searched its primitive cell for a lower electronic or magnetic state. Its Fermi surface is in r²SCAN, PBEsol, LAK (the meta-GGA of Lebeda, Aschebrock and Kümmel), HSE06 and r²SCAN with spin–orbit coupling, all from that structure and any moments, with no further search. Spin–orbit coupling is left out unless it's named. The interpolated bands were cut into sheets at a row of energies, for a thermal mean at 295 K, and Chambers's formula was summed over the electrons' semiclassical orbits on them, without magnetic breakdown. Except in any section on phonons, the scattering isn't calculated. Every state is assumed to have either the same mean free path λ or the same relaxation time, whose size then cancels from the weak-field Hall coefficient.", "definitions": "The Hall tensor R is that of E = (R B) × J, and is negative for electrons. Its mean is a third of its trace. The Hall density is 1/|eR|, from that mean, and counts the carriers only for a single round pocket. ρλ is the resistivity times an equal path, and its mean is that of the mean conductivity. The Hall mobility is the size of the mean R over the mean resistivity, so in an anisotropic metal it mixes directions. It's left out where the anisotropy is extreme, or puts it above the mobility for every choice of axes. The ballistic conductance is per area of the named plane. x lies along a, y in the plane of a and b, and z at right angles to both.", "tests": "Our tests, as shares of a Hall tensor's largest component (or of 0.5e-10 m³/C, if that is more), for assumed scattering: in the main method, finer meshes and sheets moved about 4,000 metals' tensors at 0 K by a median 0.3%, about one in 100 by over 10%, and the worst by 56%. Our own sum over the triangles stands in for the orbits where the usual sheets failed, where ρλ differs over tenfold between directions, or where the tensors at 0 and 295 K lie very far apart. In PBEsol, VASP with BoltzTraP2 repeated 131 cells of up to 8 atoms within a median 2.5% for equal paths and 5% for equal times, though a tenth were over about 20% off, and the worst 73%. The finer settings moved the mean transverse magnetoresistance at 100 T nm by a median 0.3% of itself and up to 20%, where it's over 0.001%. HSE06's k-mesh is twice as coarse as the others', and neither it nor the phonons' meshes were tested.", "lab_check": "Our Hall coefficients missed their lab check, which was fixed beforehand for equal paths. In 15 nonmagnetic compounds at room temperature, two of them silicides and none an aluminide, the main method's differed from the measured ones by a median 59%, with one sign wrong, and 5 of 14 elements' signs were wrong too. For equal times the compounds' differed by 57%, with no sign wrong. With the phonons' own scattering they differed by 39%, with no sign wrong, in the 14 that gave a value. Most of the measurements are of films or were read off figures, and three doubtful ones were left out. Other studies of three of our worst misses, which we looked for only afterwards, differ from those used by up to tenfold and lie nearer to ours, so these figures may overstate our errors up to twofold.", "doubts": ["Some of these results are doubtful; see the notes after them."], "with_the_phonons'_scattering": "Its phonons weren't calculated, so its stability is unchecked too.", "Hall_coefficient_at_295_K_for_assumed_scattering_1e-10_m3_C": {"r²SCAN": {"equal_mean_free_paths": {"field along a": -18.3, "field along c": -21.8, "mean": -19.5}, "equal_relaxation_times": {"field along a": 14.1, "field along c": 1.92, "mean": 10.0}}, "PBEsol": {"equal_mean_free_paths": {"field along a": -15.5, "field along c": -16.6, "mean": -15.9}, "equal_relaxation_times": {"field along a": 14.7, "field along c": 2.7, "mean": 10.7}}, "LAK": {"equal_mean_free_paths": {"field along a": -17.7, "field along c": -21.2, "mean": -18.9}, "equal_relaxation_times": {"field along a": 15.7, "field along c": 2.65, "mean": 11.3}}, "HSE06": {"equal_mean_free_paths": {"field along a": -27.1, "field along c": -45.9, "mean": -33.3}, "equal_relaxation_times": {"field along a": 6.86, "field along c": -5.59, "mean": 2.71}}, "r²SCAN with spin–orbit coupling": {"equal_mean_free_paths": {"field along a": -18.4, "field along c": -22.0, "mean": -19.6}, "equal_relaxation_times": {"field along a": 13.9, "field along c": 1.63, "mean": 9.81}}}, "its_mean_for_equal_paths": {"sign": "All 5 methods with a value have it negative, though they share that assumption.", "range_across_methods_1e-10_m3_C": 17.4, "as_percent_of_their_mean_size": 81.0, "equal_times_give_the_opposite_sign_in": ["r²SCAN", "PBEsol", "LAK", "HSE06", "r²SCAN with spin–orbit coupling"]}, "by_band_in_r²SCAN_for_equal_paths": {"about": "The bands near the Fermi level, upwards in energy, but for those with next to no part. Two that a screw axis sticks together on a face of the zone count as one.", "bands": [{"percent_of_the_conductivity": 0.0, "part_of_the_mean_Hall_coefficient_1e-10_m3_C": 0.01}, {"percent_of_the_conductivity": 37.0, "part_of_the_mean_Hall_coefficient_1e-10_m3_C": 16.2}, {"percent_of_the_conductivity": 62.9, "part_of_the_mean_Hall_coefficient_1e-10_m3_C": -35.6}, {"percent_of_the_conductivity": 0.0, "part_of_the_mean_Hall_coefficient_1e-10_m3_C": -0.034}]}, "magnetoresistance": {"about": "The rise of the resistivity in a field, in % and to no finer than 0.001, for equal paths. It depends only on the field times the path. A mean is over fields and currents along x, y and z. These values have no lab check.", "transverse_mean": {"r²SCAN": {"100 T nm": 1.2, "1000 T nm": 63.0}, "PBEsol": {"100 T nm": 1.2, "1000 T nm": 59.0}, "LAK": {"100 T nm": 1.2, "1000 T nm": 62.0}, "HSE06": {"100 T nm": 1.4, "1000 T nm": 86.0}, "r²SCAN with spin–orbit coupling": {"100 T nm": 1.2, "1000 T nm": 63.0}}, "longitudinal_mean": {"r²SCAN": {"100 T nm": 0.54, "1000 T nm": 17.0}, "PBEsol": {"100 T nm": 0.54, "1000 T nm": 17.0}, "LAK": {"100 T nm": 0.54, "1000 T nm": 17.0}, "HSE06": {"100 T nm": 0.49, "1000 T nm": 15.0}, "r²SCAN with spin–orbit coupling": {"100 T nm": 0.54, "1000 T nm": 17.0}}, "in_r²SCAN_at_100_T_nm": {"field along x": {"current along x": 0.36, "current along y": 0.85, "current along z": 1.1}, "field along y": {"current along x": 0.85, "current along y": 0.37, "current along z": 1.1}, "field along z": {"current along x": 1.6, "current along y": 1.6, "current along z": 0.88}}}, "Fermi_surface": {"r²SCAN": {"rho_lambda_1e-16_ohm_m2": {"along a": 51.2, "along c": 129.0, "mean": 64.0}, "mean_speed_1e5_m_s": 3.95, "ballistic_conductance_1e15_S_m2": {"(0001)": 0.0773, "(10-10)": 0.135, "(11-20)": 0.133, "(10-11)": 0.132}}, "PBEsol": {"rho_lambda_1e-16_ohm_m2": {"along a": 46.8, "along c": 116.0, "mean": 58.4}, "mean_speed_1e5_m_s": 3.84, "ballistic_conductance_1e15_S_m2": {"(0001)": 0.0869, "(10-10)": 0.148, "(11-20)": 0.146, "(10-11)": 0.145}}, "LAK": {"rho_lambda_1e-16_ohm_m2": {"along a": 50.3, "along c": 125.0, "mean": 62.8}, "mean_speed_1e5_m_s": 4.07, "ballistic_conductance_1e15_S_m2": {"(0001)": 0.0795, "(10-10)": 0.138, "(11-20)": 0.135, "(10-11)": 0.134}}, "HSE06": {"rho_lambda_1e-16_ohm_m2": {"along a": 72.0, "along c": 193.0, "mean": 90.9}, "mean_speed_1e5_m_s": 3.98, "ballistic_conductance_1e15_S_m2": {"(0001)": 0.0507, "(10-10)": 0.0954, "(11-20)": 0.0937, "(10-11)": 0.0938}}, "r²SCAN with spin–orbit coupling": {"rho_lambda_1e-16_ohm_m2": {"along a": 51.3, "along c": 130.0, "mean": 64.2}, "mean_speed_1e5_m_s": 3.94, "ballistic_conductance_1e15_S_m2": {"(0001)": 0.0768, "(10-10)": 0.135, "(11-20)": 0.133, "(10-11)": 0.132}}}, "at_0_K": {"Hall_coefficient_1e-10_m3_C": {"r²SCAN": {"equal_mean_free_paths": {"field along a": -21.0, "field along c": -29.5, "mean": -23.8}, "equal_relaxation_times": {"field along a": 12.7, "field along c": -1.53, "mean": 7.94}}, "PBEsol": {"equal_mean_free_paths": {"field along a": -20.4, "field along c": -23.9, "mean": -21.6}, "equal_relaxation_times": {"field along a": 13.6, "field along c": -0.094, "mean": 9.03}}, "LAK": {"equal_mean_free_paths": {"field along a": -20.9, "field along c": -28.9, "mean": -23.6}, "equal_relaxation_times": {"field along a": 14.5, "field along c": -0.516, "mean": 9.53}}, "HSE06": {"equal_mean_free_paths": {"field along a": -27.0, "field along c": -53.0, "mean": -35.7}, "equal_relaxation_times": {"field along a": 1.64, "field along c": -12.5, "mean": -3.08}}, "r²SCAN with spin–orbit coupling": {"equal_mean_free_paths": {"field along a": -20.8, "field along c": -29.7, "mean": -23.8}, "equal_relaxation_times": {"field along a": 12.5, "field along c": -1.86, "mean": 7.68}}}, "largest_change_of_a_component_with_finer_meshes_and_sheets_in_r²SCAN": {"equal_mean_free_paths": {"1e-10_m3_C": 0.091, "percent_of_the_largest_component": 0.3}, "equal_relaxation_times": {"1e-10_m3_C": 0.02, "percent_of_the_largest_component": 0.2}}}, "copper_calculated_likewise": {"Hall_coefficient_at_295_K_1e-10_m3_C": {"with_the_phonons'_scattering": {"r²SCAN": -0.399, "PBEsol": -0.389, "RPBE": -0.477}, "equal_mean_free_paths": {"r²SCAN": -0.357, "PBEsol": -0.358, "LAK": -0.35, "HSE06": -0.375}, "equal_relaxation_times": {"r²SCAN": -0.452, "PBEsol": -0.453, "LAK": -0.444, "HSE06": -0.472}}, "transverse_magnetoresistance_at_100_T_nm_percent": {"r²SCAN": 0.027, "PBEsol": 0.027, "LAK": 0.027, "HSE06": 0.028}}, "structure_in_r²SCAN": {"conventional_cell": {"lengths_A": [7.5268, 7.5268, 19.6318], "angles_deg": [90.0, 90.0, 120.0]}, "primitive_vectors_A": [[3.7634, 2.1728, 6.5439], [-3.7634, 2.1728, 6.5439], [0.0, -4.3456, 6.5439]], "fractional_sites": [["Sc", 0.0, 0.0, 0.0], ["Sc", 0.5, 0.5, 0.5], ["Rh", 0.5727, 0.9273, 0.25], ["Rh", 0.25, 0.5727, 0.9273], ["Rh", 0.9273, 0.25, 0.5727], ["Rh", 0.4273, 0.0727, 0.75], ["Rh", 0.75, 0.4273, 0.0727], ["Rh", 0.0727, 0.75, 0.4273], ["Si", 0.25, 0.25, 0.25], ["Si", 0.75, 0.75, 0.75], ["Si", 0.1482, 0.3269, 0.9349], ["Si", 0.9349, 0.1482, 0.3269], ["Si", 0.3269, 0.9349, 0.1482], ["Si", 0.5651, 0.1731, 0.3518], ["Si", 0.1731, 0.3518, 0.5651], ["Si", 0.3518, 0.5651, 0.1731], ["Si", 0.8518, 0.6731, 0.0651], ["Si", 0.0651, 0.8518, 0.6731], ["Si", 0.6731, 0.0651, 0.8518], ["Si", 0.4349, 0.8269, 0.6482], ["Si", 0.8269, 0.6482, 0.4349], ["Si", 0.6482, 0.4349, 0.8269]]}, "notes_on_the_results": {"doubts": ["The mean Hall coefficient's sign depends on the scattering: r²SCAN's for equal paths is the opposite of that for equal times, and so may be wrong.", "In r²SCAN its ρλ differs 2.5-fold between directions, so a polycrystal's Hall coefficient can lie far from this mean."]}, "run_times": ["r²SCAN relaxation of the crystal, with a search for lower electronic states, in our DFT code (22 atoms): 504 s on 32 vCPUs (Intel Xeon).", "r²SCAN Fermi sheets at 295 K, with their orbits in a magnetic field, in our DFT code (22 atoms): 94 s on 16 vCPUs (AMD EPYC).", "r²SCAN Fermi sheets at 0 K, with their orbits in a magnetic field, in our DFT code, 2 runs (22 atoms): 56 to 172 s each on 16 vCPUs (AMD EPYC 9755, Intel Xeon).", "PBEsol Fermi sheets at 295 K, with their orbits in a magnetic field, in our DFT code (22 atoms): 97 s on 16 vCPUs (AMD EPYC).", "PBEsol Fermi sheets at 0 K, with their orbits in a magnetic field, in our DFT code (22 atoms): 40 s on 16 vCPUs (Intel Xeon).", "LAK Fermi sheets at 295 K, with their orbits in a magnetic field, in our DFT code (22 atoms): 189 s on 16 vCPUs (Intel Xeon).", "LAK Fermi sheets at 0 K, with their orbits in a magnetic field, in our DFT code (22 atoms): 75 s on 16 vCPUs (AMD EPYC 9755).", "HSE06 Fermi sheets at 295 K, with their orbits in a magnetic field, in our DFT code (22 atoms): 471 s on 16 vCPUs (Intel Xeon).", "HSE06 Fermi sheets at 0 K, with their orbits in a magnetic field, in our DFT code (22 atoms): 207 s on 16 vCPUs (Intel Xeon).", "r²SCAN with spin–orbit coupling Fermi sheets at 295 K, with their orbits in a magnetic field, in our DFT code (22 atoms): 196 s on 16 vCPUs (AMD EPYC).", "r²SCAN with spin–orbit coupling Fermi sheets at 0 K, with their orbits in a magnetic field, in our DFT code (22 atoms): 216 s on 16 vCPUs (AMD EPYC 9755)."]}